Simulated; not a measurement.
{"fragment": "SiN", "formula": "SiN", "face": "C54-TiSi₂(111)", "about": "Part of a survey of atoms and small clusters of C, B, Si and P, some with N or O, which a precursor or co-reactant might leave in the thermal atomic layer deposition of TiSi2 on itself. The slab was cut from the crystal at rev-vdW-DF2's lattice (a = 4.805, b = 8.267, c = 8.541 Å), and is 6.9 Å thick, with its lowest 42% of atoms held and Si outermost. In rev-vdW-DF2 it had the lowest surface energy of 26 endings of 9 low-index faces that aren't polar, each in its smallest cell, at chemical potentials midway between those of the film's equilibria with its two neighbouring solids. In rev-vdW-DF2's tests of this slab with Cl, CO and an adatom, a finer k-mesh than the energies' moved an energy of adsorption by up to 0.01 eV (1.1%), a wider cell (where the site was the same) by 0.006 eV (0.5%), and more held layers by 0.04 eV (3.5%), where the percentages are of those energies' mean size. The film is taken to be this form of the crystal, though it may grow in another, or be amorphous.", "method": "Plane-wave PAW DFT. rev-vdW-DF2 made the structures and vibrations, from starts that learned potentials proposed, and r²SCAN+rVV10, optB88-vdW and RPBE are single points on those structures. optB88-vdW is close kin to rev-vdW-DF2, so their agreement shows little, and RPBE has no dispersion, so it binds large fragments too weakly. A star marks what is adsorbed. Each fragment is alone in its cell on a clean face, where a film that grows is crowded and rough. Energies are electronic, with no zero-point energy unless they say so. The slab is Ti24Si48, with its lowest 30 atoms held, in a cell of 1.36 nm² by 20 Å, with a dipole correction. Its k-mesh is 2×2 shifted for structures and 3×3 for energies, which are extrapolated from a Gaussian smearing of 0.2 eV. Each energy had a search for lower electronic states. rev-vdW-DF2's also tested for a magnet, and the other methods have spin only where it found one. Free molecules and solids were relaxed in rev-vdW-DF2 too, in cells and meshes of their own, and each method has one cutoff for them and the slab. Atoms count as bonded within 1.22 times the sum of their covalent radii plus 0.1 Å, and hollows of different stacking aren't told apart. Wavenumbers are with the slab held still, so by the reduced mass the stretch of a bond to one of its atoms is too low, by up to about half where that atom is much the lighter.", "search": "The learned potential PET-MAD relaxed 40 starts, which were made by docking it at random sites. It then tried 16 changes to the lowest. Another learned potential relaxed 48 more starts. DFT relaxed 5 of the proposed structures.", "known_errors": ["Against 9 binding energies of H, O and small molecules on Ru, Rh and Ir, derived from measurements, the mean absolute error was 0.33 eV (29% of the mean size) in rev-vdW-DF2, 0.49 (43%) in r²SCAN+rVV10, 0.33 (29%) in optB88-vdW and 0.29 (25%) in RPBE. In rev-vdW-DF2, all of them were too strong. RPBE's error is mostly that of NH₃ and two alkanes, which it binds too weakly or not at all. In rev-vdW-DF2, 7 differences between them of over 0.2 eV (0.61 on average) were 25% off, and 100% had the right sign. So rev-vdW-DF2 missed our pass mark (0.2 eV and 25%, with differences under 50% off and 85% right in sign). Trends between faces are barely tested. No measured case had a halogen, a precursor or a large ligand, or was on Mo or a compound.", "No measured case had B, Si, P, a bare cluster or a C–C scission, and the error in an energy of formation grows with each atom.", "A random 75 early fragments were searched again, about three times as hard and from another seed. In rev-vdW-DF2 that found a state over 0.1 eV lower (3% of a mean formation energy) in 6 of them, by at most 0.8 eV. The larger ones among them had had about 50 to 65 starts on PET-MAD, where later ones have 112."], "formation_energy_eV": {"reaction": "NH3(g) + SiH4(g) → SiN* + 3.5 H2(g)", "rev-vdW-DF2": -0.38, "r²SCAN+rVV10": -0.08, "optB88-vdW": -0.34, "RPBE": 0.45, "range": "0.83 eV, 266% of their mean size (0.30 eV without RPBE)", "signs": "differ, but only by RPBE's"}, "in_rev-vdW-DF2": {"bonded": "N to 1 Si and 2 Ti; Si to 2 Si and 2 Ti", "bonds_to_the_slab_Å": {"N1–Si(s)": [1.77], "N1–Ti(s)": [2.1, 2.17], "Si2–Si(s)": [2.55, 2.58], "Si2–Ti(s)": [2.77, 2.95]}, "own_bonds_Å": {"N1–Si2": 1.8}, "bader_charge_e": -1.4, "bader_charges_e": {"N1": -2.06, "Si2": 0.67}, "work_function_eV": {"clean": 4.68, "with_it": 4.67}, "d_band_centre_of_the_bonded_atoms_when_clean_eV": 1.1, "largest_move_of_a_slab_atom_Å": 0.52, "wavenumbers_cm-1": "171 203 277 362 532 681", "poses_and_their_eV_above_it_on_the_structures_mesh": [["N to 1 Si and 2 Ti; Si to 2 Si and 2 Ti", 0.0], ["N to 2 Si and 2 Ti; Si to 2 Si and 2 Ti", 0.03], ["N to 1 Si and 2 Ti; Si to 3 Si and 1 Ti", 0.13], ["N to 1 Si and 2 Ti; Si to 2 Si and 2 Ti", 0.17]], "structure_Å": "N1 0.00 0.00 -0.03; Si2 1.55 0.36 0.83; Ti(s) 0.92 0.78 -1.84; Ti(s) -1.89 0.15 -0.92; Si(s) -0.03 -1.62 -0.74; Ti(s) 3.83 0.00 -1.00; Si(s) 2.64 2.27 -0.48; Si(s) 2.47 -1.94 0.08"}, "run_times": ["a search for a fragment's poses with the learned potential PET-MAD (74 atoms): 246 s on 16 vCPUs (Intel Xeon).", "relaxations with a learned potential, and not DFT (74 atoms): 6 s on one shared H100.", "rev-vdW-DF2 relaxation of a slab, 6 runs (72 to 74 atoms): 25 to 130 s each on 16 vCPUs (AMD EPYC, Intel Xeon).", "rev-vdW-DF2 single point on a slab, with a search for lower electronic states, 4 runs (72 to 74 atoms): 29 to 466 s each on 16 vCPUs (AMD EPYC, Intel Xeon).", "r²SCAN+rVV10 single point on a slab, with a search for lower electronic states, 2 runs (72 to 74 atoms): 87 to 90 s each on 16 vCPUs (AMD EPYC).", "optB88-vdW single point on a slab, with a search for lower electronic states, 2 runs (72 to 74 atoms): 30 to 38 s each on 16 vCPUs (AMD EPYC).", "RPBE single point on a slab, with a search for lower electronic states, 2 runs (72 to 74 atoms): 27 to 43 s each on 16 vCPUs (AMD EPYC, Intel Xeon).", "rev-vdW-DF2 force constants of an adsorbate by finite differences in the DFT code (74 atoms): 240 s on 16 vCPUs (Intel Xeon)."]}